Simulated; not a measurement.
{"formula": "BiGeF7", "space_group": "P2_1", "property": "electric field gradients and quadrupole couplings", "method": {"name": "r²SCAN", "program": "dft", "known_error": "In our tests on 74 crystals, 83 quadrupole couplings of various elements lay typically 10% from the measured ones, and within 25% four times in five, though small ones can be far off."}, "notes": ["The gradients are for atoms at rest. Vzz is the tensor's principal value of largest size. A coupling is the size of eQVzz/h, for the isotope's tabulated quadrupole moment Q (Stone, IAEA, INDC(NDS)-0833, 2021, and for Bi arXiv:2503.19488). A site's number counts its element's sites in the structure's order. The gradients are calculated with harder PAW data than usual, which can change the gradients at elements other than Bi by about a tenth.", "Spin–orbit coupling is left out, which can move the gradients at and beside Bi. In our tests it moved some heavy elements' by next to nothing, and Bi's in Bi₂Se₃ by over half.", "The remaining notes are on the crystal's structure and ground state.", "Without spin–orbit coupling, the gap in r²SCAN of a compound of Pb, Bi or Po can be far wider than the real one, as it is in PbTe and Bi₂Te₃.", "With spin–orbit coupling a gap in r²SCAN is usually too narrow, so it needn't be nearer the real one than the gap without."], "caution": "Some of these results are doubtful; see the notes after them.", "structure": {"cell": {"a": 5.972, "b": 5.356, "c": 8.046, "beta": 100.42}, "sites": [["Bi", "2a", 0.1673, 0, 0.1833], ["Ge", "2a", 0.3004, 0.0203, 0.7191], ["F", "2a", 0.0474, 0.8403, 0.7177], ["F", "2a", 0.0884, 0.6513, 0.0335], ["F", "2a", 0.1323, 0.3064, 0.7168], ["F", "2a", 0.2492, 0.0163, 0.4943], ["F", "2a", 0.357, 0.039, 0.9489], ["F", "2a", 0.4523, 0.7126, 0.2842], ["F", "2a", 0.4762, 0.7482, 0.732]], "relaxed_in": "r²SCAN", "starting_structure": "a guess, made by putting other elements into another crystal's structure, and relaxing or resizing it with learned potentials"}, "values": {"sites": {"Bi": {"Vzz_1e21_V_per_m2": 15.1, "asymmetry": 0.94, "Vzz_axis": "at 86° to its shortest bond (to F)", "isotope": "209Bi", "quadrupole_coupling_size_MHz": 154, "highest_NQR_line_MHz": 23.7}, "Ge": {"Vzz_1e21_V_per_m2": 0.77, "asymmetry": 0.53, "isotope": "73Ge", "quadrupole_coupling_size_MHz": 3.67, "highest_NQR_line_MHz": 0.597}, "F1": {"Vzz_1e21_V_per_m2": 16.1, "asymmetry": 0.1}, "F2": {"Vzz_1e21_V_per_m2": 10.8, "asymmetry": 0.41}, "F3": {"Vzz_1e21_V_per_m2": 15.6, "asymmetry": 0.11}, "F4": {"Vzz_1e21_V_per_m2": 17.0, "asymmetry": 0.04}, "F5": {"Vzz_1e21_V_per_m2": 15.2, "asymmetry": 0.15}, "F6": {"Vzz_1e21_V_per_m2": 16.1, "asymmetry": 0.12}, "F7": {"Vzz_1e21_V_per_m2": 16.0, "asymmetry": 0.1}}}, "ground_state": {"method": "r²SCAN", "program": "dft", "energy_above_hull_meV_per_atom": 0, "magnetic_order": "none"}, "notes_on_the_results": {"notes": ["By Löwdin's projections, Bi's p orbital along the axis of Vzz holds 0.37 electrons, and the two across it 0.39 each on average. These counts move charge from anions to cations, so they compare only between sites with like neighbours, and to about 0.03 electron. In our tests an imbalance of under 0.2 electron followed the gradient poorly.", "Where the asymmetry is near 1, Vzz's sign and axis say little."]}, "run_times": {"this_property": ["r²SCAN single point with electric field gradients (18 atoms, 160 k-points, 800 eV cutoff): 37 s on 16 vCPUs (AMD EPYC).", "r²SCAN single point (18 atoms, 160 k-points): 21 s on 16 vCPUs (AMD EPYC).", "Together these used 15 vCPU-minutes."]}}